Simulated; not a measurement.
{"subject": "Diffusion of Pb along the Σ5 (310)[001] symmetric tilt boundary of Ir (fcc)", "series": ["Solutes and the host's own atoms diffusing along the Σ5 (310)[001] symmetric tilt boundary of Ir (fcc), in which the moving element changes", "Diffusion of Pb along grain boundaries of Ir (fcc), in which the boundary changes", "Diffusion of Pb along the Σ5 (310)[001] symmetric tilt boundary of metals, in which the host changes"], "method": "Plane-wave PAW r²SCAN, at a cutoff of 570 eV, with no spin–orbit coupling, zero-point energy, tunnelling or entropy. The periodic cell has 176 sites and one defect, 9.8 Å from its images. Its size is fixed, as are the atoms at its second boundary, 13.8 Å away. The perfect crystal's cell has 108 sites, and meshes that are about as dense. A learned potential proposed the defect's forms and the hops between them, some of several atoms at once, within about 4.5 Å of the boundary. An optimiser of ours then relaxed on r²SCAN's forces the forms that might be lowest, and the forms and saddles of the lowest routes, aiming at 0.03 eV/Å, on 4 k-points and with a Gaussian smearing of 0.25 eV. Those runs had no spin. It passed by those of the host's hops that the potential, corrected by the case's DFT results, put about 0.3 eV or more under their route's top. Hops in which atoms pass from site to site in a ring round the cell were left out. Each relaxed hop was traced from end to end, in steps that move no atom by more than about 1 Å, so a short one may have no points but its ends and its top. No frequencies were calculated. Each energy is a single point on 23 k-points, with a search for lower electronic states, extrapolated from a smearing of 0.15 eV. There the program solves a few k-points and interpolates to the rest, and the search's trials take a coarser mesh. The other methods are such single points on r²SCAN's deciding structures, on 23 k-points, scaled to their own volume of Ir: PBEsol (330 eV, lengths × 0.9959) and RPBE (330 eV, lengths × 1.011). Lengths, charges and moments are r²SCAN's. A route is a chain of hops that carries Pb on without end, at least partly along the named direction, and its migration barrier is its highest point over that defect's lowest form. A guest and its vacancy or extra atom travel together, within about half the cell's width, so routes on which they part are left out. Each activation energy counts from the lowest state in its own cell, so where the boundary binds the mover it can have a higher one than the crystal and still carry more. An activation energy adds the cost of forming that defect from the lowest state of Pb in the same cell, with the host's atoms taken from or given to the perfect crystal.", "known_errors": "In random cases without a gap, a second search, twice as hard and on another potential, changed the easiest direction's value by 0.03 eV on average (2% of the mean value), and by over 0.1 eV in 4 of 32, and the other direction's by 0.02 eV on average (1% of the mean value), and by over 0.1 eV in 3 of 32. In tests, mostly of metals' grain boundaries, a new search in a cell of about twice the area changed the easiest direction's value by 0.15 eV on average (8% of the mean value), and by over 0.1 eV in 7 of 12, and the other direction's by 0.13 eV on average (6% of the mean value), and by over 0.1 eV in 3 of 11. One ordered boundary or interface at 0 K isn't a real one, which is more disordered and has many routes.", "lab_check": "This sort missed its lab check, of activation energies in metals. Differences between guests in one metal were off by 0.41 eV, or 148% of their measured size. Differences between metals' self-diffusion were off by 0.50 eV, or 54% of their measured size. Most guests' measurements are of the triple product, which includes segregation, and were compared with the route's top over the guest in the perfect crystal. The median of three of our higher-energy boundaries stood for a polycrystal. Each was taken in its easiest direction, though a real polycrystal needs the harder ones too.", "clean_boundary": {"method": "r²SCAN", "crystal": "fcc", "sigma": 5, "disorientation_deg": 36.87, "energy_J_m2": 1.66, "excess_volume_A": 0.41, "work_of_separation_J_m2": 5.01, "roomiest_hole_radius_A": 2.13, "roomiest_hole_radius_in_the_bulk_A": 1.92, "repeat_in_coincidence_cells": 1, "found_by": "A search of 1,660 trials on interatomic potentials, ranked by the learned PET-MAD, varied the grains' slide, the boundary's number of atoms and its repeat, at the crystal's composition. r²SCAN relaxed the lowest candidates, and this is the lowest of those that ended soundly, or the simplest that ties with it."}, "doubts": ["Some of these results are doubtful; see the notes after them."], "in_the_perfect_crystal": [{"defect": "Pb on a site", "searched": {"PET-MAD": {"starts": 5, "forms": 1}, "r²SCAN": {"forms": 1}}, "forms": [{"form": "A", "Pb": {"neighbours_A": {"Ir": [2.79, 2.79, 2.79, 2.79, 2.79, 2.79, 2.79, 2.79, 2.79, 2.79, 2.79, 2.79]}, "next_atom_beyond_those_A": 3.84, "Voronoi_volume_A3": 15.3, "from_the_nearest_Ir_site_A": 0.0, "Bader_charge_e": 0.83}, "over_the_lowest_form_eV": {"r²SCAN": 0.0}}], "lowest_form_over_the_lowest_state_of_Pb_here_eV": {"r²SCAN": 0.0, "PBEsol": 0.0, "RPBE": 0.0}}, {"defect": "Pb in place of Ir, with one Ir vacancy", "searched": {"PET-MAD": {"starts": 20, "forms": 4, "paths": 8}, "r²SCAN": {"forms": 2, "paths": 2}}, "forms": [{"form": "A", "Pb": {"neighbours_A": {"Ir": [2.69, 2.69, 2.69, 2.69, 2.79, 2.79, 2.91, 2.91, 2.91, 2.91, 3.01]}, "next_atom_beyond_those_A": 3.62, "Voronoi_volume_A3": 17.2, "from_the_nearest_Ir_site_A": 0.28, "Bader_charge_e": 0.8}, "emptiest_Ir_site_before_it_was_emptied": {"neighbours_A": {"Ir": [2.72, 2.72, 2.72, 2.72, 2.72, 2.72, 2.72, 2.72, 2.72, 2.72, 2.72, 2.72]}, "next_atom_beyond_those_A": 3.84, "Voronoi_volume_A3": 14.2}, "nearest_atom_to_that_site_now_A": 2.44, "Pb_to_that_A": 2.44, "over_the_lowest_form_eV": {"r²SCAN": 0.0}}, {"form": "B", "Pb": {"neighbours_A": {"Ir": [2.78, 2.78, 2.78, 2.78, 2.78, 2.79, 2.79, 2.8, 2.8, 2.8, 2.81, 2.81]}, "next_atom_beyond_those_A": 3.83, "Voronoi_volume_A3": 15.4, "from_the_nearest_Ir_site_A": 0.02, "Bader_charge_e": 0.81}, "emptiest_Ir_site_before_it_was_emptied": {"neighbours_A": {"Ir": [2.72, 2.72, 2.72, 2.72, 2.72, 2.72, 2.72, 2.72, 2.72, 2.72, 2.72, 2.72]}, "next_atom_beyond_those_A": 3.84, "Voronoi_volume_A3": 14.2}, "nearest_atom_to_that_site_now_A": 2.62, "Pb_to_that_A": 4.69, "over_the_lowest_form_eV": {"r²SCAN": 0.7}}], "lowest_form_over_the_lowest_state_of_Pb_here_eV": {"r²SCAN": 0.92, "PBEsol": 1.14, "RPBE": 0.85}, "main_hops": [{"hop": 1, "between_forms": ["A", "A"], "atoms_that_move_A": [["Pb", 2.16]], "Pb_at_the_top": {"neighbours_A": {"Ir": [2.54, 2.54, 2.54, 2.54]}, "next_atom_beyond_those_A": 3.05, "Voronoi_volume_A3": 18.8, "Bader_charge_e": 0.84}, "top_over_its_two_ends_eV": {"r²SCAN": [0.52, 0.52]}, "top_over_the_lowest_form_eV": {"r²SCAN": 0.52}}, {"hop": 2, "between_forms": ["A", "B"], "atoms_that_move_A": [["Ir", 2.59]], "Ir_at_the_top": {"neighbours_A": {"Ir": [2.48, 2.48, 2.5, 2.51]}, "next_atom_beyond_those_A": 2.85, "Voronoi_volume_A3": 17.8, "Bader_charge_e": 0.05}, "top_over_its_two_ends_eV": {"r²SCAN": [2.7, 2.0]}, "top_over_the_lowest_form_eV": {"r²SCAN": 2.7}}], "lowest_route_in_any_direction": {"hops_in_a_repeat": 7, "repeat_A": 2.72, "highest_hop": 2, "migration_barrier_eV": {"r²SCAN": 2.7, "PBEsol": 2.83, "RPBE": 2.53}}}, {"defect": "Pb as an interstitial, or on a site beside an interstitial Ir atom", "not_calculated": "The learned potential put this defect's forms, and any routes that it found, over 1 eV above another's."}], "at_the_boundary": [{"defect": "Pb on a site", "searched": {"PET-MAD": {"starts": 23, "forms": 7}, "r²SCAN": {"forms": 1}}, "forms": [{"form": "A", "Pb": {"height_A": 0.74, "neighbours_A": {"Ir": [2.76, 2.76, 2.79, 2.8, 2.95, 2.95, 2.96, 2.99, 2.99, 3.09, 3.16, 3.39, 3.39]}, "next_atom_beyond_those_A": 3.47, "Voronoi_volume_A3": 18.4, "from_the_nearest_Ir_site_A": 0.36, "Bader_charge_e": 0.82}, "over_the_lowest_form_eV": {"r²SCAN": 0.0}}], "lowest_form_over_the_lowest_state_of_Pb_here_eV": {"r²SCAN": 0.0, "PBEsol": 0.0, "RPBE": 0.0}}, {"defect": "Pb in place of Ir, with one Ir vacancy", "searched": {"PET-MAD": {"starts": 169, "forms": 148, "paths": 434}, "r²SCAN": {"forms": 13, "paths": 13, "further_tops_looked_at": 14}}, "forms": [{"form": "A", "Pb": {"height_A": 0.16, "neighbours_A": {"Ir": [2.73, 2.73, 2.76, 2.88, 2.89]}, "next_atom_beyond_those_A": 3.2, "Voronoi_volume_A3": 20.9, "from_the_nearest_Ir_site_A": 0.81, "Bader_charge_e": 0.73}, "emptiest_Ir_site_before_it_was_emptied": {"height_A": 1.81, "neighbours_A": {"Ir": [2.5, 2.64, 2.65, 2.65, 2.67, 2.68, 2.71, 2.71, 2.74, 2.74]}, "next_atom_beyond_those_A": 3.69, "Voronoi_volume_A3": 14.9}, "nearest_atom_to_that_site_now_A": 1.7, "Pb_to_that_A": 1.7, "over_the_lowest_form_eV": {"r²SCAN": 0.0}}, {"form": "B", "Pb": {"height_A": 0.54, "neighbours_A": {"Ir": [2.69, 2.74, 2.77, 2.85, 2.85, 3.02, 3.12, 3.13, 3.14, 3.35, 3.38]}, "next_atom_beyond_those_A": 3.5, "Voronoi_volume_A3": 20.2, "from_the_nearest_Ir_site_A": 0.9, "Bader_charge_e": 0.77}, "emptiest_Ir_site_before_it_was_emptied": {"height_A": 0.59, "neighbours_A": {"Ir": [2.5, 2.63, 2.63, 2.64, 2.66, 2.77, 2.77, 2.78, 2.78]}, "next_atom_beyond_those_A": 3.26, "Voronoi_volume_A3": 15.4}, "nearest_atom_to_that_site_now_A": 2.03, "Pb_to_that_A": 2.03, "over_the_lowest_form_eV": {"r²SCAN": 0.65}}, {"form": "C", "Pb": {"height_A": 0.6, "neighbours_A": {"Ir": [2.56, 2.66, 2.71, 2.83, 2.86, 2.88, 2.92, 3.09, 3.19]}, "next_atom_beyond_those_A": 3.43, "Voronoi_volume_A3": 19.7, "from_the_nearest_Ir_site_A": 0.28, "Bader_charge_e": 0.68}, "emptiest_Ir_site_before_it_was_emptied": {"height_A": 1.09, "neighbours_A": {"Ir": [2.72, 2.72, 2.72, 2.74, 2.74, 2.74, 2.77, 2.77, 2.78, 2.78]}, "next_atom_beyond_those_A": 3.46, "Voronoi_volume_A3": 16.6}, "nearest_atom_to_that_site_now_A": 2.5, "Pb_to_that_A": 2.5, "over_the_lowest_form_eV": {"r²SCAN": 0.84}}, {"form": "D", "Pb": {"height_A": 0.64, "neighbours_A": {"Ir": [2.76, 2.76, 2.76, 2.76, 2.9, 3.04, 3.04, 3.04, 3.04, 3.08, 3.22, 3.29, 3.29]}, "next_atom_beyond_those_A": 3.72, "Voronoi_volume_A3": 18.8, "from_the_nearest_Ir_site_A": 0.49, "Bader_charge_e": 0.8}, "emptiest_Ir_site_before_it_was_emptied": {"height_A": 1.09, "neighbours_A": {"Ir": [2.72, 2.72, 2.72, 2.74, 2.74, 2.74, 2.77, 2.77, 2.78, 2.78]}, "next_atom_beyond_those_A": 3.46, "Voronoi_volume_A3": 16.6}, "nearest_atom_to_that_site_now_A": 2.67, "Pb_to_that_A": 3.33, "over_the_lowest_form_eV": {"r²SCAN": 0.85}}, {"form": "E", "Pb": {"height_A": 0.72, "neighbours_A": {"Ir": [2.74, 2.74, 2.8, 2.8, 2.94, 2.94, 2.98, 3.0, 3.01, 3.09, 3.14, 3.39, 3.39, 3.49]}, "next_atom_beyond_those_A": 3.86, "Voronoi_volume_A3": 18.5, "from_the_nearest_Ir_site_A": 0.38, "Bader_charge_e": 0.81}, "emptiest_Ir_site_before_it_was_emptied": {"height_A": 1.09, "neighbours_A": {"Ir": [2.72, 2.72, 2.72, 2.74, 2.74, 2.74, 2.77, 2.77, 2.78, 2.78]}, "next_atom_beyond_those_A": 3.46, "Voronoi_volume_A3": 16.6}, "nearest_atom_to_that_site_now_A": 2.7, "Pb_to_that_A": 3.59, "over_the_lowest_form_eV": {"r²SCAN": 0.86}}, {"form": "F", "Pb": {"height_A": 0.55, "neighbours_A": {"Ir": [2.56, 2.73, 2.74, 2.74, 2.81, 2.86, 2.87, 2.92, 2.92, 3.21, 3.31]}, "next_atom_beyond_those_A": 3.76, "Voronoi_volume_A3": 17.1, "from_the_nearest_Ir_site_A": 0.06, "Bader_charge_e": 0.66}, "emptiest_Ir_site_before_it_was_emptied": {"height_A": 1.81, "neighbours_A": {"Ir": [2.5, 2.64, 2.65, 2.65, 2.67, 2.68, 2.71, 2.71, 2.74, 2.74]}, "next_atom_beyond_those_A": 3.69, "Voronoi_volume_A3": 14.9}, "nearest_atom_to_that_site_now_A": 2.3, "Pb_to_that_A": 3.98, "over_the_lowest_form_eV": {"r²SCAN": 1.67}}], "lowest_form_over_the_lowest_state_of_Pb_here_eV": {"r²SCAN": 0.64, "PBEsol": 0.78, "RPBE": 0.57}, "main_hops": [{"hop": 1, "between_forms": ["B", "C"], "atoms_that_move_A": [["Pb", 1.75]], "Pb_at_the_top": {"height_A": 0.57, "neighbours_A": {"Ir": [2.56, 2.61, 2.66, 2.81, 2.87, 3.02]}, "next_atom_beyond_those_A": 3.25, "Voronoi_volume_A3": 20.6, "Bader_charge_e": 0.74}, "top_over_its_two_ends_eV": {"r²SCAN": [0.26, 0.07]}, "top_over_the_lowest_form_eV": {"r²SCAN": 0.91}}, {"hop": 2, "between_forms": ["E", "D"], "atoms_that_move_A": [["Pb", 3.21]], "Pb_at_the_top": {"height_A": 0.41, "neighbours_A": {"Ir": [2.52, 2.52, 2.61, 2.62, 2.91, 3.09, 3.14]}, "next_atom_beyond_those_A": 3.6, "Voronoi_volume_A3": 21.3, "Bader_charge_e": 0.8}, "top_over_its_two_ends_eV": {"r²SCAN": [1.35, 1.36]}, "top_over_the_lowest_form_eV": {"r²SCAN": 2.21}}, {"hop": 3, "between_forms": ["C", "F"], "atoms_that_move_A": [["Ir", 2.66]], "Ir_at_the_top": {"height_A": 1.35, "neighbours_A": {"Ir": [2.39, 2.52, 2.55, 2.71, 2.77, 2.82, 2.83]}, "next_atom_beyond_those_A": 3.31, "Voronoi_volume_A3": 18.3, "Bader_charge_e": 0.01}, "top_over_its_two_ends_eV": {"r²SCAN": [1.41, 0.59]}, "top_over_the_lowest_form_eV": {"r²SCAN": 2.26}}], "lowest_route_along_[001]": {"hops_in_a_repeat": 6, "repeat_A": {"[001]": 3.85, "[1-30]": 0.0}, "highest_hop": 3, "migration_barrier_eV": {"r²SCAN": 2.26, "PBEsol": 2.43, "RPBE": 2.14}}, "lowest_route_along_[1-30]": {"hops_in_a_repeat": 12, "repeat_A": {"[001]": 0.0, "[1-30]": 6.08}, "highest_hop": 2, "migration_barrier_eV": {"r²SCAN": 2.21, "PBEsol": 2.51, "RPBE": 2.1}}}, {"defect": "Pb as an interstitial, or on a site beside an interstitial Ir atom", "searched": {"PET-MAD": {"starts": 141, "forms": 104, "paths": 1269}, "r²SCAN": {"forms": 19, "paths": 12, "further_tops_looked_at": 26}}, "forms": [{"form": "A", "Pb": {"height_A": 2.49, "neighbours_A": {"Ir": [2.79, 2.8, 2.8, 2.84, 2.84, 2.9, 2.9, 3.07, 3.12, 3.12, 3.2, 3.24, 3.25]}, "next_atom_beyond_those_A": 3.67, "Voronoi_volume_A3": 18.4, "from_the_nearest_Ir_site_A": 0.5, "Bader_charge_e": 0.84}, "Ir_atom_farthest_off_a_site": {"height_A": 1.09, "neighbours_A": {"Ir": [2.47, 2.53, 2.61, 2.64, 2.65, 2.69, 2.79, 2.84, 3.05], "Pb": [2.84]}, "next_atom_beyond_those_A": 3.35, "Voronoi_volume_A3": 15.3, "from_the_nearest_Ir_site_A": 1.6}, "Pb_to_that_A": 2.84, "host_atoms_well_off_their_sites": 4, "over_the_lowest_form_eV": {"r²SCAN": 0.0}}, {"form": "B", "Pb": {"height_A": 0.72, "neighbours_A": {"Ir": [2.77, 2.77, 2.8, 2.81, 2.94, 2.94, 2.98, 3.05, 3.05, 3.15, 3.2, 3.32, 3.4, 3.4]}, "next_atom_beyond_those_A": 3.66, "Voronoi_volume_A3": 18.5, "from_the_nearest_Ir_site_A": 0.39, "Bader_charge_e": 0.83}, "Ir_atom_farthest_off_a_site": {"height_A": 0.59, "neighbours_A": {"Ir": [2.37, 2.48, 2.48, 2.53, 2.6, 2.6, 2.61]}, "next_atom_beyond_those_A": 2.88, "Voronoi_volume_A3": 13.8, "from_the_nearest_Ir_site_A": 1.97}, "Pb_to_that_A": 4.05, "host_atoms_well_off_their_sites": 2, "over_the_lowest_form_eV": {"r²SCAN": 0.05}}, {"form": "C", "Pb": {"height_A": 0.72, "neighbours_A": {"Ir": [2.75, 2.79, 2.8, 2.93, 2.94, 2.95, 2.97, 3.01, 3.08, 3.18, 3.2, 3.29, 3.34, 3.43]}, "next_atom_beyond_those_A": 3.71, "Voronoi_volume_A3": 18.8, "from_the_nearest_Ir_site_A": 0.41, "Bader_charge_e": 0.83}, "Ir_atom_farthest_off_a_site": {"height_A": 1.25, "neighbours_A": {"Ir": [2.49, 2.52, 2.52, 2.58, 2.64, 2.65, 2.7, 2.82, 2.99, 3.1]}, "next_atom_beyond_those_A": 3.58, "Voronoi_volume_A3": 15.1, "from_the_nearest_Ir_site_A": 1.51}, "Pb_to_that_A": 4.77, "host_atoms_well_off_their_sites": 4, "over_the_lowest_form_eV": {"r²SCAN": 0.08}}, {"form": "D", "Pb": {"height_A": 1.39, "neighbours_A": {"Ir": [2.55, 2.56, 2.67, 2.71, 2.75, 2.83, 2.88, 3.04]}, "next_atom_beyond_those_A": 3.22, "Voronoi_volume_A3": 17.6, "from_the_nearest_Ir_site_A": 1.28, "Bader_charge_e": 0.75}, "Ir_atom_farthest_off_a_site": {"height_A": 1.01, "neighbours_A": {"Ir": [2.52, 2.53, 2.54, 2.57, 2.64, 2.65, 2.85, 2.88], "Pb": [2.75]}, "next_atom_beyond_those_A": 3.2, "Voronoi_volume_A3": 15.2, "from_the_nearest_Ir_site_A": 1.7}, "Pb_to_that_A": 2.75, "host_atoms_well_off_their_sites": 3, "over_the_lowest_form_eV": {"r²SCAN": 0.69}}, {"form": "E", "Pb": {"height_A": 1.53, "neighbours_A": {"Ir": [2.62, 2.67, 2.81, 2.81, 2.84, 2.84, 2.9, 2.91, 2.91, 2.97]}, "next_atom_beyond_those_A": 3.51, "Voronoi_volume_A3": 17.5, "from_the_nearest_Ir_site_A": 0.28, "Bader_charge_e": 0.78}, "Ir_atom_farthest_off_a_site": {"height_A": 1.25, "neighbours_A": {"Ir": [2.5, 2.52, 2.54, 2.59, 2.66, 2.67, 2.69, 2.83, 2.85]}, "next_atom_beyond_those_A": 3.21, "Voronoi_volume_A3": 15.1, "from_the_nearest_Ir_site_A": 1.49}, "Pb_to_that_A": 4.61, "host_atoms_well_off_their_sites": 4, "over_the_lowest_form_eV": {"r²SCAN": 0.88}}, {"form": "F", "Pb": {"height_A": 0.19, "neighbours_A": {"Ir": [2.62, 2.62, 2.66, 2.86, 2.88, 2.9, 2.9, 2.94, 2.94, 3.09]}, "next_atom_beyond_those_A": 3.4, "Voronoi_volume_A3": 17.7, "from_the_nearest_Ir_site_A": 1.11, "Bader_charge_e": 0.8}, "Ir_atom_farthest_off_a_site": {"height_A": 0.65, "neighbours_A": {"Ir": [2.37, 2.47, 2.47, 2.51, 2.65, 2.65, 2.9, 2.9, 3.03], "Pb": [2.66]}, "next_atom_beyond_those_A": 3.33, "Voronoi_volume_A3": 13.9, "from_the_nearest_Ir_site_A": 2.01}, "Pb_to_that_A": 2.66, "host_atoms_well_off_their_sites": 2, "over_the_lowest_form_eV": {"r²SCAN": 1.28}}], "lowest_form_over_the_lowest_state_of_Pb_here_eV": {"r²SCAN": 1.46, "PBEsol": 1.54, "RPBE": 1.34}, "main_hops": [{"hop": 1, "between_forms": ["D", "F"], "atoms_that_move_A": [["Pb", 2.07], ["Ir", 2.0], ["Ir", 1.74], ["Ir", 1.44]], "Pb_at_the_top": {"height_A": 0.24, "neighbours_A": {"Ir": [2.55, 2.61, 2.61, 2.66, 2.66, 2.72, 2.81, 2.98, 3.08, 3.08]}, "next_atom_beyond_those_A": 3.4, "Voronoi_volume_A3": 16.2, "Bader_charge_e": 0.75}, "top_over_its_two_ends_eV": {"r²SCAN": [1.16, 0.58]}, "top_over_the_lowest_form_eV": {"r²SCAN": 1.85}}, {"hop": 2, "between_forms": ["E", "D"], "atoms_that_move_A": [["Ir", 1.83], ["Ir", 1.63], ["Ir", 1.49], ["Ir", 1.38], ["Ir", 1.36], ["Ir", 1.36], ["Pb", 1.23]], "Pb_at_the_top": {"height_A": 1.55, "neighbours_A": {"Ir": [2.57, 2.59, 2.6, 2.65, 2.71, 2.72, 2.92, 2.97, 2.98]}, "next_atom_beyond_those_A": 3.23, "Voronoi_volume_A3": 16.2, "Bader_charge_e": 0.78}, "top_over_its_two_ends_eV": {"r²SCAN": [1.02, 1.22]}, "top_over_the_lowest_form_eV": {"r²SCAN": 1.9}}], "lowest_route_along_[001]": {"hops_in_a_repeat": 4, "repeat_A": {"[001]": 3.84, "[1-30]": 0.0}, "highest_hop": 2, "migration_barrier_eV": {"r²SCAN": 1.9, "PBEsol": 1.89, "RPBE": 1.81}}, "lowest_route_along_[1-30]": {"hops_in_a_repeat": 16, "repeat_A": {"[001]": 0.0, "[1-30]": 6.08}, "highest_hop": 1, "migration_barrier_eV": {"r²SCAN": 1.85, "PBEsol": 1.94, "RPBE": 1.8}}}], "result": {"in the perfect crystal": {"carried_in_r²SCAN_by": "Pb in place of Ir, with one Ir vacancy", "activation_energy_eV": {"r²SCAN": 3.62, "PBEsol": 3.97, "RPBE": 3.38}}, "along [001]": {"carried_in_r²SCAN_by": "Pb in place of Ir, with one Ir vacancy", "activation_energy_eV": {"r²SCAN": 2.9, "PBEsol": 3.21, "RPBE": 2.7}}, "along [1-30]": {"carried_in_r²SCAN_by": "Pb in place of Ir, with one Ir vacancy", "activation_energy_eV": {"r²SCAN": 2.85, "PBEsol": 3.29, "RPBE": 2.66}}, "segregation_energy_eV_negative_if_bound": {"r²SCAN": -1.89, "PBEsol": -1.97, "RPBE": -1.87}, "easiest_top_over_the_lowest_state_in_the_perfect_crystal_eV": {"r²SCAN": 0.96, "PBEsol": 1.24, "RPBE": 0.8}, "easiest_direction_less_the_perfect_crystal_eV": {"r²SCAN": -0.77, "PBEsol": -0.76, "RPBE": -0.72}, "agreement": "The methods agree on the sign. In r²SCAN, PBEsol and RPBE the activation energy is lower along the boundary. They span 0.05 eV, or 6% of the largest.", "with_the_segregation_energy_counted": {"about": "That difference plus the segregation energy is the change in the activation energy of the flux of Pb, while it's dilute and in equilibrium with the perfect crystal. A strongly bound one soon fills its sites, and then gains less.", "easiest_direction_less_the_perfect_crystal_eV": {"r²SCAN": -2.66, "PBEsol": -2.73, "RPBE": -2.58}, "agreement": "The methods agree on the sign. In r²SCAN, PBEsol and RPBE that flux has a lower activation energy along the boundary. They span 0.15 eV, or 5% of the largest."}, "log10_rates": {"about": "The common logarithm of (kT/h) exp(−E/kT), per second, with that activation energy as E. The prefactor is assumed, and entropies and correlation are left out, so it may be off by a few powers of ten.", "at_100_C": {"easiest direction": {"r²SCAN": -25.6, "PBEsol": -30.5, "RPBE": -23.0, "spread": 7.5}, "perfect crystal": {"r²SCAN": -36.0, "PBEsol": -40.7, "RPBE": -32.8, "spread": 7.9}}, "at_400_C": {"easiest direction": {"r²SCAN": -8.2, "PBEsol": -10.9, "RPBE": -6.8, "spread": 4.1}, "perfect crystal": {"r²SCAN": -14.0, "PBEsol": -16.6, "RPBE": -12.2, "spread": 4.4}}}}, "structures": {"of": "Pb in place of Ir, with one Ir vacancy, at the boundary, relaxed in r²SCAN", "cell_A": [[7.69, 6.0794, 0.0], [-7.69, 6.0794, 0.0], [0.0, 0.0, 27.5599]], "boundary_at_z_A": 13.78, "symbols": "Ir Ir Ir Ir Ir Ir Ir Ir Ir Ir Ir Ir Ir Ir Ir Ir Ir Ir Ir Ir Ir Ir Ir Ir Ir Ir Ir Ir Ir Ir Ir Ir Ir Ir Ir Ir Ir Ir Ir Ir Ir Ir Ir Ir Ir Ir Ir Ir Ir Ir Ir Ir Ir Ir Ir Ir Ir Ir Ir Ir Ir Ir Ir Ir Ir Ir Ir Ir Ir Ir Ir Ir Ir Ir Ir Ir Ir Ir Ir Ir Ir Ir Ir Ir Ir Ir Ir Ir Ir Ir Ir Ir Ir Ir Ir Ir Ir Ir Ir Ir Ir Ir Ir Ir Ir Ir Ir Ir Ir Ir Ir Ir Ir Ir Ir Ir Ir Ir Ir Ir Ir Ir Ir Ir Ir Ir Ir Ir Ir Ir Ir Ir Ir Ir Ir Ir Ir Ir Ir Ir Ir Ir Ir Ir Ir Ir Ir Ir Ir Ir Ir Ir Ir Ir Ir Ir Ir Ir Ir Ir Ir Ir Ir Ir Ir Ir Ir Ir Ir Ir Ir Ir Ir Ir Pb", "lowest_form_A": [[-0.96, 8.61, 0.59], [-2.88, 6.67, 1.09], [-0.96, 10.94, 1.81], [-0.96, 7.9, 25.75], [-2.88, 9.71, 26.47], [-0.96, 11.64, 26.97], [2.88, 2.53, 0.59], [0.96, 0.59, 1.09], [2.88, 4.87, 1.81], [2.88, 1.83, 25.75], [0.96, 3.63, 26.47], [2.88, 5.57, 26.97], [2.88, 8.61, 0.59], [0.96, 6.67, 1.09], [2.88, 10.94, 1.81], [2.88, 7.9, 25.75], [0.96, 9.71, 26.47], [2.88, 11.64, 26.97], [6.73, 8.61, 0.59], [4.81, 6.67, 1.09], [6.73, 10.94, 1.81], [6.73, 7.9, 25.75], [4.81, 9.71, 26.47], [6.73, 11.64, 26.97], [-2.88, 9.1, 2.32], [-0.96, 7.31, 2.92], [-2.88, 11.54, 3.54], [-0.96, 9.73, 4.19], [-2.88, 7.92, 4.76], [-0.96, 12.17, 5.36], [-2.88, 10.36, 6.0], [-0.96, 8.52, 6.61], [-2.89, 6.72, 7.18], [-0.95, 10.97, 7.81], [-2.89, 9.16, 8.43], [-0.97, 7.32, 9.04], [-2.89, 11.61, 9.61], [-0.96, 9.78, 10.24], [-2.89, 7.94, 10.85], [-0.98, 6.13, 11.48], [-2.89, 10.37, 11.98], [-0.94, 8.62, 12.67], [-2.88, 9.63, 14.4], [-0.95, 11.54, 14.86], [-0.97, 9.11, 16.12], [-2.89, 10.88, 16.69], [-0.99, 6.67, 17.28], [-2.88, 8.46, 17.94], [-0.97, 10.29, 18.53], [-2.89, 6.06, 19.1], [-0.97, 7.86, 19.75], [-2.88, 9.7, 20.37], [-0.95, 11.52, 20.94], [-2.88, 7.27, 21.58], [-0.96, 9.1, 22.2], [-2.88, 10.92, 22.78], [-0.96, 6.66, 23.37], [-2.88, 8.48, 24.02], [-0.96, 10.33, 24.64], [-2.88, 12.13, 25.24], [0.96, 3.02, 2.32], [2.88, 1.23, 2.92], [0.96, 5.46, 3.54], [2.88, 3.65, 4.19], [0.96, 1.84, 4.76], [2.89, 6.09, 5.36], [0.96, 4.28, 5.98], [2.88, 2.44, 6.61], [0.96, 0.65, 7.18], [2.87, 4.89, 7.82], [0.96, 3.07, 8.43], [2.88, 1.25, 9.04], [0.95, 5.52, 9.6], [2.88, 3.7, 10.24], [0.96, 1.86, 10.86], [2.89, 0.05, 11.48], [0.95, 4.3, 11.99], [2.86, 2.54, 12.66], [0.96, 0.57, 13.19], [0.98, 3.48, 14.37], [2.87, 5.46, 14.86], [0.99, 1.16, 15.62], [2.89, 3.03, 16.12], [0.96, 4.8, 16.71], [2.91, 0.59, 17.28], [0.97, 2.4, 17.97], [2.88, 4.21, 18.53], [0.96, -0.03, 19.14], [2.89, 1.79, 19.75], [0.96, 3.63, 20.38], [2.87, 5.44, 20.94], [0.96, 1.2, 21.58], [2.88, 3.02, 22.2], [0.96, 4.85, 22.8], [2.88, 0.58, 23.37], [0.96, 2.4, 24.02], [2.88, 4.25, 24.64], [0.96, 6.05, 25.24], [0.96, 9.1, 2.32], [2.88, 7.31, 2.92], [0.96, 11.54, 3.54], [2.88, 9.73, 4.19], [0.96, 7.92, 4.76], [2.88, 12.17, 5.36], [0.96, 10.36, 5.98], [2.88, 8.52, 6.61], [0.96, 6.73, 7.18], [2.88, 10.97, 7.81], [0.96, 9.15, 8.43], [2.88, 7.33, 9.02], [0.97, 11.6, 9.6], [2.89, 9.79, 10.26], [0.95, 7.94, 10.86], [2.88, 6.15, 11.47], [0.96, 10.38, 11.99], [2.88, 8.54, 12.68], [0.96, 6.65, 13.19], [0.95, 9.56, 14.37], [2.78, 11.42, 14.88], [0.93, 7.24, 15.62], [2.88, 9.07, 16.11], [0.95, 10.88, 16.71], [2.87, 6.66, 17.33], [0.95, 8.48, 17.97], [2.89, 10.3, 18.53], [0.96, 6.05, 19.14], [2.88, 7.87, 19.76], [0.96, 9.71, 20.38], [2.88, 11.51, 20.95], [0.96, 7.28, 21.58], [2.89, 9.1, 22.2], [0.96, 10.93, 22.8], [2.88, 6.66, 23.37], [0.96, 8.48, 24.02], [2.88, 10.33, 24.64], [0.96, 12.13, 25.24], [4.81, 9.1, 2.32], [6.73, 7.31, 2.92], [4.8, 11.54, 3.54], [6.73, 9.73, 4.19], [4.8, 7.92, 4.76], [6.73, 12.17, 5.36], [4.8, 10.36, 5.98], [6.73, 8.52, 6.61], [4.8, 6.73, 7.18], [6.73, 10.97, 7.81], [4.8, 9.16, 8.43], [6.73, 7.33, 9.02], [4.8, 11.6, 9.63], [6.72, 9.79, 10.26], [4.8, 7.94, 10.87], [6.73, 6.14, 11.47], [4.8, 10.37, 11.99], [6.73, 8.55, 12.68], [4.8, 6.62, 13.2], [4.8, 9.58, 14.38], [6.83, 11.42, 14.88], [4.8, 7.24, 15.61], [6.73, 9.07, 16.11], [4.8, 10.92, 16.68], [6.73, 6.66, 17.33], [4.81, 8.49, 17.96], [6.72, 10.3, 18.53], [4.8, 6.07, 19.14], [6.73, 7.87, 19.76], [4.8, 9.72, 20.38], [6.73, 11.51, 20.95], [4.8, 7.28, 21.58], [6.73, 9.1, 22.2], [4.81, 10.93, 22.8], [6.73, 6.66, 23.37], [4.8, 8.48, 24.02], [6.73, 10.33, 24.64], [4.81, 12.13, 25.24], [-2.89, 6.91, 13.94]], "top_of_the_easiest_route_A": [[-0.96, 8.61, 0.59], [-2.88, 6.67, 1.09], [-0.96, 10.94, 1.81], [-0.96, 7.9, 25.75], [-2.88, 9.71, 26.47], [-0.96, 11.64, 26.97], [2.88, 2.53, 0.59], [0.96, 0.59, 1.09], [2.88, 4.87, 1.81], [2.88, 1.83, 25.75], [0.96, 3.63, 26.47], [2.88, 5.57, 26.97], [2.88, 8.61, 0.59], [0.96, 6.67, 1.09], [2.88, 10.94, 1.81], [2.88, 7.9, 25.75], [0.96, 9.71, 26.47], [2.88, 11.64, 26.97], [6.73, 8.61, 0.59], [4.81, 6.67, 1.09], [6.73, 10.94, 1.81], [6.73, 7.9, 25.75], [4.81, 9.71, 26.47], [6.73, 11.64, 26.97], [-2.88, 9.11, 2.31], [-0.96, 7.31, 2.91], [-2.89, 11.54, 3.53], [-0.96, 9.73, 4.18], [-2.88, 7.92, 4.75], [-0.96, 12.17, 5.36], [-2.88, 10.36, 5.97], [-0.96, 8.52, 6.6], [-2.88, 6.73, 7.16], [-0.96, 10.98, 7.78], [-2.88, 9.17, 8.42], [-0.96, 7.34, 9.04], [-2.88, 11.6, 9.58], [-0.96, 9.8, 10.24], [-2.85, 7.94, 10.86], [-0.97, 6.13, 11.45], [-3.06, 10.41, 11.94], [-2.9, 6.64, 13.19], [-3.24, 9.42, 14.38], [-2.88, 7.21, 15.64], [-0.96, 9.05, 16.18], [-2.89, 10.87, 16.69], [-0.96, 6.63, 17.34], [-2.88, 8.48, 17.98], [-0.96, 10.3, 18.53], [-2.89, 6.04, 19.16], [-0.96, 7.86, 19.77], [-2.89, 9.7, 20.4], [-0.96, 11.5, 20.97], [-2.88, 7.27, 21.6], [-0.96, 9.09, 22.21], [-2.88, 10.92, 22.82], [-0.96, 6.66, 23.38], [-2.88, 8.47, 24.03], [-0.96, 10.33, 24.65], [-2.88, 12.13, 25.25], [0.96, 3.02, 2.31], [2.89, 1.23, 2.91], [0.96, 5.46, 3.53], [2.88, 3.65, 4.18], [0.96, 1.84, 4.74], [2.88, 6.1, 5.34], [0.96, 4.28, 5.96], [2.89, 2.45, 6.59], [0.98, 0.66, 7.17], [2.88, 4.89, 7.78], [0.95, 3.08, 8.38], [2.89, 1.26, 9.0], [0.95, 5.52, 9.58], [2.84, 3.7, 10.18], [0.93, 1.85, 10.82], [2.92, 0.08, 11.42], [0.94, 4.29, 11.97], [2.86, 2.47, 12.57], [1.04, 0.61, 13.2], [0.96, 3.51, 14.37], [2.88, 5.44, 14.92], [0.97, 1.14, 15.6], [2.8, 2.99, 16.23], [0.94, 4.79, 16.72], [2.87, 0.56, 17.35], [0.92, 2.37, 18.01], [2.88, 4.21, 18.57], [0.95, -0.05, 19.16], [2.88, 1.78, 19.78], [0.97, 3.63, 20.4], [2.89, 5.43, 20.98], [0.96, 1.19, 21.6], [2.89, 3.01, 22.22], [0.96, 4.84, 22.81], [2.88, 0.58, 23.39], [0.96, 2.4, 24.03], [2.88, 4.25, 24.65], [0.96, 6.05, 25.25], [0.96, 9.11, 2.31], [2.88, 7.31, 2.91], [0.96, 11.54, 3.53], [2.88, 9.73, 4.18], [0.96, 7.92, 4.75], [2.88, 12.18, 5.34], [0.96, 10.36, 5.97], [2.87, 8.53, 6.59], [0.96, 6.73, 7.16], [2.88, 10.97, 7.78], [0.95, 9.17, 8.42], [2.87, 7.34, 9.0], [0.95, 11.6, 9.58], [2.92, 9.78, 10.18], [0.92, 7.94, 10.86], [2.84, 6.16, 11.42], [1.13, 10.41, 11.94], [2.9, 8.54, 12.57], [0.98, 6.64, 13.19], [1.32, 9.42, 14.38], [2.89, 11.52, 14.92], [0.95, 7.21, 15.64], [2.96, 9.07, 16.22], [0.96, 10.87, 16.69], [2.89, 6.64, 17.35], [0.95, 8.48, 17.98], [2.89, 10.29, 18.57], [0.96, 6.04, 19.16], [2.88, 7.86, 19.78], [0.96, 9.7, 20.4], [2.88, 11.51, 20.98], [0.96, 7.27, 21.6], [2.88, 9.09, 22.22], [0.96, 10.92, 22.82], [2.88, 6.66, 23.39], [0.96, 8.47, 24.03], [2.88, 10.33, 24.65], [0.96, 12.13, 25.25], [4.81, 9.1, 2.31], [6.73, 7.31, 2.91], [4.81, 11.54, 3.53], [6.73, 9.73, 4.18], [4.8, 7.92, 4.74], [6.73, 12.18, 5.35], [4.8, 10.36, 5.96], [6.73, 8.52, 6.58], [4.79, 6.74, 7.17], [6.73, 10.97, 7.79], [4.82, 9.16, 8.38], [6.73, 7.33, 8.99], [4.82, 11.6, 9.58], [6.73, 9.78, 10.22], [4.83, 7.93, 10.82], [6.72, 6.17, 11.49], [4.82, 10.38, 11.97], [6.73, 8.56, 12.69], [4.72, 6.68, 13.2], [4.81, 9.58, 14.37], [6.72, 11.54, 14.85], [4.79, 7.22, 15.6], [6.73, 9.05, 16.1], [4.82, 10.87, 16.72], [6.73, 6.64, 17.29], [4.84, 8.45, 18.01], [6.73, 10.28, 18.56], [4.81, 6.03, 19.16], [6.73, 7.85, 19.8], [4.79, 9.71, 20.4], [6.73, 11.5, 20.97], [4.8, 7.26, 21.6], [6.73, 9.08, 22.2], [4.8, 10.92, 22.81], [6.73, 6.66, 23.38], [4.8, 8.47, 24.03], [6.73, 10.33, 24.64], [4.81, 12.13, 25.25], [-0.96, 9.79, 13.37]]}, "notes_on_the_results": {"doubts": ["For Pb as an interstitial, or on a site beside an interstitial Ir atom, at the boundary: its highest hop along [001] moves 7 atoms at once, by 10.3 Å in all, in a cell only 9.8 Å wide, so its barrier may depend on that width."]}, "run_times": ["search for forms and paths on the learned potential PET-MAD, 23 runs (107 to 177 atoms): 2 to 4,426 s each on 8 vCPUs (AMD EPYC, Intel Xeon).", "search for forms and paths on the learned potential PET-MAD, 2 runs (175 to 177 atoms): 1,724 to 7,743 s each on 16 vCPUs (Intel Xeon).", "force constants on the learned potential PET-MAD, from which DFT's optimiser starts, 24 runs (175 to 177 atoms): 51 to 315 s each on 8 vCPUs (AMD EPYC, Intel Xeon).", "r²SCAN relaxations of forms, paths and saddles in the DFT code, 30 runs (175 to 177 atoms): 19 to 262 s each on one H100.", "r²SCAN single point, with a search for lower electronic states, in the DFT code, 23 runs (107 to 177 atoms): 41 to 86 s each on one H100.", "PBEsol stresses of the perfect crystal, for its lattice, in the DFT code (1 atoms): 5 s on 16 vCPUs (AMD EPYC).", "PBEsol single point, with a search for lower electronic states, in the DFT code, 8 runs (175 to 177 atoms): 26 to 34 s each on one H100.", "RPBE stresses of the perfect crystal, for its lattice, in the DFT code (1 atoms): 5 s on 16 vCPUs (AMD EPYC).", "RPBE single point, with a search for lower electronic states, in the DFT code, 8 runs (175 to 177 atoms): 27 to 43 s each on one H100.", "r²SCAN single point, with a search for lower electronic states, in the DFT code, 2 runs (108 to 176 atoms): 49 to 62 s each on one H200.", "PBEsol single point, with a search for lower electronic states, in the DFT code (176 atoms): 26 s on one H200.", "RPBE single point, with a search for lower electronic states, in the DFT code (176 atoms): 26 s on one H200.", "r²SCAN relaxations of forms, paths and saddles in the DFT code, 5 runs (107 to 108 atoms): 422 to 803 s each on 8 vCPUs (AMD EPYC 9755).", "PBEsol single point, with a search for lower electronic states, in the DFT code, 4 runs (107 to 108 atoms): 217 to 281 s each on 8 vCPUs (AMD EPYC, AMD EPYC 9755).", "RPBE single point, with a search for lower electronic states, in the DFT code, 4 runs (107 to 108 atoms): 206 to 450 s each on 8 vCPUs (AMD EPYC, AMD EPYC 9755)."]}